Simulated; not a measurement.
{"formula": "NiSn4", "space_group": "P4/mmm", "property": "plasma frequency and Fermi velocity", "method": {"name": "r²SCAN", "program": "The DFT code and BoltzTraP2 26.3.1", "known_error": "In our tests on 28 metals, its plasma frequencies missed the measured ones by 13% in the median and were mostly too high, most of all in the magnets Fe and FeSn, at 1.7 and 2.6 times the measured."}, "notes": ["BoltzTraP2 interpolated the bands from 1056 irreducible k-points. The sums over the Fermi surface are at 300 K, without spin–orbit coupling. The plasma frequency is Drude's, unscreened. All electrons are taken to have one mean free path λ, which isn't calculated. Correlations that make electrons heavier are left out.", "The remaining notes are on the crystal's structure and ground state.", "r²SCAN puts grey tin, the reference for Sn, about 0.1 eV per atom too far below white tin, the metal (against the real difference in Mehl et al., arXiv:2010.07168). So a metal's formation energy can be about 0.1 eV too high for each Sn atom, as our fit to measured intermetallics also finds, with a wide scatter. That changes its energy above the hull only where elemental Sn is a competing phase."], "caution": "The crystal's structure or ground state is in some doubt; see the notes after the results.", "structure": {"cell": {"a": 4.384, "c": 6.157}, "sites": [["Ni", "1a", 0, 0, 0], ["Sn", "4i", 0, 0.5, 0.2564]], "relaxed_in": "r²SCAN", "starting_structure": "a calculated one, made by putting other elements into a structure from the Materials Project or the Crystallography Open Database and relaxing it with the learned potential PET-OMat"}, "values": {"plasma_frequency_eV": 7.02, "rms_fermi_velocity_1e5_m_per_s": 10.4, "resistivity_times_mean_free_path_1e-16_ohm_m2": 10.7, "lowest_plasma_frequency_eV": 6.78, "highest_plasma_frequency_eV": 7.14, "resistivity_times_mean_free_path_along_best_axis_1e-16_ohm_m2": 10.6, "resistivity_times_mean_free_path_along_worst_axis_1e-16_ohm_m2": 11.1}, "ground_state": {"method": "r²SCAN", "program": "dft", "energy_above_hull_meV_per_atom": 88, "magnetic_order": "none"}, "notes_on_the_results": {"notes": ["The plasma frequency is 7.14 eV in the ab plane and 6.78 along c, with a root mean square of 7.02. On their own k-mesh, these sums have 0.41 states per eV and atom at the Fermi level.", "The resistivity times λ is 10.6 × 10⁻¹⁶ Ω m² in the ab plane and 11.1 along c, with a harmonic mean of 10.7.", "The remaining notes are on the crystal's structure and ground state.", "The crystal's relaxation moved far from the starting structure.", "The crystal's relaxation began in space group P4/nbm with 10 atoms in the primitive cell, and ended within 0.03 Å of the higher symmetry of space group P4/mmm."]}, "run_times": {"this_property": ["r²SCAN single point with band energies, 5 runs (5 atoms, 392 k-points): from 11 s (bands at 75 k-points) to 18 s (bands at 320 k-points) on 4 vCPUs (AMD EPYC), summing to 74 s.", "r²SCAN single point with band energies, 2 runs (5 atoms, 392 k-points): 8 s (bands at 396 k-points) and 11 s (bands at 1,056 k-points) on 16 vCPUs (AMD EPYC).", "BoltzTraP2, band interpolation and Boltzmann transport, 4 runs (5 atoms): from 10 s (5 bands, 75 irreducible k-points) to 18 s (6 bands, 1,056 irreducible k-points) on 4 vCPUs (Intel Xeon), summing to 54 s.", "Together these used 14 vCPU-minutes."]}}